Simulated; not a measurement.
{"series": "Permittivity and gap: anatase TiO₂ with 1 Ga for Ti in 8 formula units, made neutral, in the lowest arrangement found, stress-free", "what_changes": "what makes it neutral", "about": "These values are gathered from the members' own records, and the series may have further members that aren't given here. A pair of members is compared in the methods that have both. The methods disagree on it if two put it in opposite orders, each by more than any stated margin, and it's otherwise too close to tell if one is within that margin. Signs are counted likewise. A percentage is null where the mean size is within the margin. Agreement between methods doesn't show that they're right.", "quantities": [{"quantity": "1000 over the mean static permittivity", "methods_and_checks": ["DFT in VASP at 0 K, in small ordered cells, from structures that the learned potential PET-MAD proposed. Each functional has its own relaxations. A ferroelectric cell's permittivity is that of one frozen domain. So a dopant or strain that makes it more polar can lower it here, and yet raise it at room temperature, by bringing the Curie point nearer. No such permittivity has a check against measurements. Of the checks against measurements that bear on such cells, r²SCAN+rVV10 passed 1 and missed 3, as the members' records say. It missed the check of changes with doping and alloying. A doped cell is one arrangement in one shape of cell, either of which can decide the sign of a change."], "members": [{"member": "1 Cl for O", "note": "By formal charges, its ions' shifts give a polarisation in µC/cm² of 16.8 in r²SCAN+rVV10, 17.5 in PBEsol and 7.2 in the LDA. The anatase cell ends in another form in the LDA than in r²SCAN+rVV10 and PBEsol, so their values are for different structures, in which some distances differ by about 2.0 Å or more, even at one volume. Its own record lists a doubt.", "r²SCAN+rVV10": 45.5, "PBEsol": 44.5, "LDA": 23.7}, {"member": "1 P for Ti", "note": "As the cell repeats, its added Ga and P atoms form endless sheets of sites under 4 Å apart. By formal charges, its ions' shifts give a polarisation in µC/cm² of 12.9 in r²SCAN+rVV10, 12.9 in PBEsol and 13.3 in the LDA. Its own record lists a doubt.", "r²SCAN+rVV10": 34.1, "PBEsol": 33.2, "LDA": 34.7}, {"member": "1 Sb for Ti", "note": "As the cell repeats, its added Ga and Sb atoms form endless sheets of sites under 4 Å apart.", "r²SCAN+rVV10": 29.8, "PBEsol": 28.0, "LDA": 32.2}, {"member": "1 Ta for Ti", "note": "As the cell repeats, its added Ga and Ta atoms form endless sheets of sites under 4 Å apart.", "r²SCAN+rVV10": 25.7, "PBEsol": 23.7, "LDA": 27.6}, {"member": "1 V for Ti", "note": "As the cell repeats, its added Ga and V atoms form endless sheets of sites under 4 Å apart.", "r²SCAN+rVV10": 18.5, "PBEsol": 19.1, "LDA": 23.1}, {"member": "1 interstitial H", "note": "By formal charges, its ions' shifts give a polarisation in µC/cm² of 4.6 in r²SCAN+rVV10, 4.5 in PBEsol and 4.2 in the LDA.", "r²SCAN+rVV10": 23.7, "PBEsol": 22.2, "LDA": 27.1}, {"member": "1 interstitial Li", "note": "As the cell repeats, its added Ga and Li atoms form endless rows of sites under 4 Å apart.", "r²SCAN+rVV10": 16.9, "PBEsol": 14.1, "LDA": 20.1}], "agreement": {"margin": 0.5, "all methods": {"on_each_member's_sign": {"agree": 7, "disagree": 0}, "on_each_pair's_order": {"agree": 16, "disagree": 4, "too_close_to_tell": 1}}, "PBEsol against r²SCAN+rVV10": {"on_each_member's_sign": {"agree": 7, "disagree": 0}, "on_each_pair's_order": {"agree": 21, "disagree": 0}, "mean_difference": -1.34, "mean_absolute_difference_as_percent_of_the_mean_size": 5.5, "mean_absolute_difference_in_changes_between_members_as_percent_of_their_mean_size": 10.7}, "LDA against r²SCAN+rVV10": {"on_each_member's_sign": {"agree": 7, "disagree": 0}, "on_each_pair's_order": {"agree": 16, "disagree": 4, "too_close_to_tell": 1}, "mean_difference": -0.814, "mean_absolute_difference_as_percent_of_the_mean_size": 19.5, "mean_absolute_difference_in_changes_between_members_as_percent_of_their_mean_size": 69.9}}}, {"quantity": "the permittivity between fields of ±1 MV/cm along the most polarisable axis", "methods_and_checks": ["DFT in VASP at 0 K, in small ordered cells, from structures that the learned potential PET-MAD proposed. Each functional has its own relaxations. Of the checks against measurements that bear on such cells, r²SCAN+rVV10 passed none and missed 1, as the members' records say. A doped cell is one arrangement in one shape of cell, either of which can decide the sign of a change."], "members": [{"member": "1 Cl for O", "note": "The anatase cell ends in another form in the LDA than in r²SCAN+rVV10 and PBEsol, so their values are for different structures, in which some distances differ by about 2.0 Å or more, even at one volume. Its own record lists a doubt.", "r²SCAN+rVV10": 28.0, "PBEsol": 28.4, "LDA": 60.1}, {"member": "1 P for Ti", "note": "As the cell repeats, its added Ga and P atoms form endless sheets of sites under 4 Å apart. Its own record lists a doubt.", "r²SCAN+rVV10": 34.8, "PBEsol": 37.8, "LDA": 31.4}, {"member": "1 Sb for Ti", "note": "As the cell repeats, its added Ga and Sb atoms form endless sheets of sites under 4 Å apart.", "r²SCAN+rVV10": 40.6, "PBEsol": 43.3, "LDA": 36.8}, {"member": "1 Ta for Ti", "note": "As the cell repeats, its added Ga and Ta atoms form endless sheets of sites under 4 Å apart.", "r²SCAN+rVV10": 46.6, "PBEsol": 50.6, "LDA": 42.7}, {"member": "1 V for Ti", "note": "As the cell repeats, its added Ga and V atoms form endless sheets of sites under 4 Å apart.", "r²SCAN+rVV10": 64.3, "PBEsol": 61.6, "LDA": 50.0}, {"member": "1 interstitial H", "r²SCAN+rVV10": 52.8, "PBEsol": 56.7, "LDA": 44.7}, {"member": "1 interstitial Li", "note": "As the cell repeats, its added Ga and Li atoms form endless rows of sites under 4 Å apart.", "r²SCAN+rVV10": 68.7, "PBEsol": 78.0, "LDA": 58.6}], "agreement": {"margin": 1.8, "all methods": {"on_each_member's_sign": {"agree": 7, "disagree": 0}, "on_each_pair's_order": {"agree": 15, "disagree": 5, "too_close_to_tell": 1}}, "PBEsol against r²SCAN+rVV10": {"on_each_member's_sign": {"agree": 7, "disagree": 0}, "on_each_pair's_order": {"agree": 21, "disagree": 0}, "mean_difference": 2.94, "mean_absolute_difference_as_percent_of_the_mean_size": 7.7, "mean_absolute_difference_in_changes_between_members_as_percent_of_their_mean_size": 23.0}, "LDA against r²SCAN+rVV10": {"on_each_member's_sign": {"agree": 7, "disagree": 0}, "on_each_pair's_order": {"agree": 15, "disagree": 5, "too_close_to_tell": 1}, "mean_difference": -1.64, "mean_absolute_difference_as_percent_of_the_mean_size": 22.5, "mean_absolute_difference_in_changes_between_members_as_percent_of_their_mean_size": 81.2}}}, {"quantity": "the gap, in eV", "methods_and_checks": ["DFT in VASP at 0 K, in small ordered cells, from structures that the learned potential PET-MAD proposed. Each functional has its own relaxations, but for the hybrids and any G₀W₀, which are on the r²SCAN+rVV10 structures. Of the checks against measurements that bear on such cells, HSE06 passed 1 and missed none, as the members' records say. A doped cell is one arrangement in one shape of cell, either of which can decide the sign of a change."], "members": [{"member": "1 Cl for O", "note": "The anatase cell ends in another form in the LDA than in r²SCAN+rVV10 and PBEsol, so their values are for different structures, in which some distances differ by about 2.0 Å or more, even at one volume. Its own record lists a doubt.", "r²SCAN+rVV10": 2.9, "PBEsol": 2.53, "LDA": 2.02, "HSE06": 4.04, "dielectric-dependent hybrid": 4.12}, {"member": "1 P for Ti", "note": "As the cell repeats, its added Ga and P atoms form endless sheets of sites under 4 Å apart. Its own record lists a doubt.", "r²SCAN+rVV10": 2.47, "PBEsol": 2.04, "LDA": 2.14, "HSE06": 3.61, "dielectric-dependent hybrid": 3.75}, {"member": "1 Sb for Ti", "note": "As the cell repeats, its added Ga and Sb atoms form endless sheets of sites under 4 Å apart.", "r²SCAN+rVV10": 2.67, "PBEsol": 2.27, "LDA": 2.25, "HSE06": 3.83, "dielectric-dependent hybrid": 3.8}, {"member": "1 Ta for Ti", "note": "As the cell repeats, its added Ga and Ta atoms form endless sheets of sites under 4 Å apart.", "r²SCAN+rVV10": 2.62, "PBEsol": 2.22, "LDA": 2.2, "HSE06": 3.78, "dielectric-dependent hybrid": 3.71}, {"member": "1 V for Ti", "note": "As the cell repeats, its added Ga and V atoms form endless sheets of sites under 4 Å apart.", "r²SCAN+rVV10": 2.29, "PBEsol": 2.06, "LDA": 2.04, "HSE06": 3.43, "dielectric-dependent hybrid": 3.28}, {"member": "1 interstitial H", "r²SCAN+rVV10": 2.5, "PBEsol": 2.12, "LDA": 2.11, "HSE06": 3.66, "dielectric-dependent hybrid": 3.57}, {"member": "1 interstitial Li", "note": "As the cell repeats, its added Ga and Li atoms form endless rows of sites under 4 Å apart.", "r²SCAN+rVV10": 2.42, "PBEsol": 2.03, "LDA": 2.01, "HSE06": 3.57, "dielectric-dependent hybrid": 3.48}], "agreement": {"margin": 0.02, "all methods": {"on_each_member's_sign": {"agree": 7, "disagree": 0}, "on_each_pair's_order": {"agree": 10, "disagree": 7, "too_close_to_tell": 4}}, "PBEsol against r²SCAN+rVV10": {"on_each_member's_sign": {"agree": 7, "disagree": 0}, "on_each_pair's_order": {"agree": 18, "disagree": 1, "too_close_to_tell": 2}, "mean_difference": -0.371, "mean_absolute_difference_as_percent_of_the_mean_size": 14.5, "mean_absolute_difference_in_changes_between_members_as_percent_of_their_mean_size": 27.4}, "LDA against r²SCAN+rVV10": {"on_each_member's_sign": {"agree": 7, "disagree": 0}, "on_each_pair's_order": {"agree": 13, "disagree": 6, "too_close_to_tell": 2}, "mean_difference": -0.443, "mean_absolute_difference_as_percent_of_the_mean_size": 17.3, "mean_absolute_difference_in_changes_between_members_as_percent_of_their_mean_size": 84.7}, "HSE06 against r²SCAN+rVV10": {"on_each_member's_sign": {"agree": 7, "disagree": 0}, "on_each_pair's_order": {"agree": 21, "disagree": 0}, "mean_difference": 1.15, "mean_absolute_difference_as_percent_of_the_mean_size": 45.0, "mean_absolute_difference_in_changes_between_members_as_percent_of_their_mean_size": 4.8}, "dielectric-dependent hybrid against r²SCAN+rVV10": {"on_each_member's_sign": {"agree": 7, "disagree": 0}, "on_each_pair's_order": {"agree": 19, "disagree": 2}, "mean_difference": 1.12, "mean_absolute_difference_as_percent_of_the_mean_size": 43.9, "mean_absolute_difference_in_changes_between_members_as_percent_of_their_mean_size": 50.4}}}]}